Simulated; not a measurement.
{"material": "H-WSTe (Te–W–S from the bottom) on H-WSTe (S–W–Te from the bottom), antiparallel", "series": ["One layer on H-WSTe (S–W–Te from the bottom), antiparallel, on a common lattice: the upper layer changes", "H-WSTe (Te–W–S from the bottom) on one layer, antiparallel, on a common lattice: the lower layer changes", "Bilayers of one compound, trigonal prismatic (H), with a centre of inversion: the compound changes"], "method": "Plane-wave PAW DFT in VASP, with static nuclei and a dipole correction, for a free-standing stack. It's relaxed in r²SCAN+rVV10 at 380 eV and 12×12 k-points, and again in each of rev-vdW-DF2, optB86b-vdW and LDA, on that method's own lattice. The lattice is the lone layer's. HSE06-D3(BJ) gives single points on the r²SCAN+rVV10 structures, at 350 eV and 9×9 k-points. Levels are generalised Kohn–Sham ones, on the mesh and the lines of symmetry, or for HSE06 on its mesh and at the main method's edges and valleys. Spin–orbit coupling is left out unless it's named, and starts with spin were tried in r²SCAN+rVV10. Each layer's type of structure is assumed, and it may never have been made in that form. The whole upper layer is shifted along the cell's long diagonal, and at each shift only its mean place in the plane is held. Each stacking keeps its symmetry, which in the hollows is threefold. Barriers and stresses are read from a Fourier series through those energies and slopes. Real bilayers switch by moving their walls, so the barrier gives no coercive field. The FFT grids are set by hand, so that compared runs share them, and VASP warns wherever one is under its accurate size.", "definitions": "In the eclipsed stacking the facing anions lie over each other, and the hollow ones are a third and two thirds of the cell's long diagonal from it. A stacking's letters are its planes' sites from the bottom, with capitals for the anions and a space between layers. Two layers are parallel if the sites run the same way from the first plane of each to its second. The binding energy is against the layers alone on the same lattice, per area of one interface, and a spacing is between the facing planes of atoms.", "known_errors": ["Against measurements, r²SCAN+rVV10's mean absolute error, as a share of their mean, is 16% for the steps of BN's and four dichalcogenides' parallel stacks of 2 to 6 layers (chiefly Wang et al., arXiv:2108.07659, and Cao et al., arXiv:2407.20303; 14 values, mostly too low; 18% in changes between like cases, with 13 of 16 the right way; mark met); 2.8% for a BN bilayer's steps up to 1.7 GPa (arXiv:2609.30491; 5 values, mostly too high; 13% in changes between like cases, with 10 of 10 the right way; mark met); 6% for the splittings at K between the layers of WSe₂ (2 values; 36% in changes between like cases, with 1 of 1 the right way; mark met); 7% for bilayers' shear modes (10 values, mostly too low; 29% in changes between like cases, with 4 of 4 the right way; mark met); 6% for their breathing modes (7 values, mostly too low; 48% in changes between like cases, with 5 of 5 the right way; mark met); 51% for a shear wall's width in WS₂ (Weston et al., arXiv:1911.12664, who don't define it; 1 value, too high; mark missed); 0.3% for hexagonal layers' lattice constants, against their bulk crystals' (11 values, mostly too high; 2.2% in changes between like cases, with 53 of 53 the right way; mark met); 1.6% for the distances between layers' middles, against their bulk crystals' (13 values, mostly too high; 3.4% in changes between like cases, with 67 of 67 the right way; mark met). The marks are our own, and were set beforehand.", "Barriers and binding energies weren't checked against measurements. In an early sample of these bilayers, the bridge's energy differs from the RPA's by 6% (40 cases, and 30% at worst) in r²SCAN+rVV10, and by 77% (40 cases, mostly above, and 124% at worst) in HSE06-D3(BJ). Neither the RPA nor HSE06-D3(BJ) has its own spacings, on which that energy depends steeply.", "The LDA has no long-range dispersion. Its binding energies in an early sample of bilayers differ from r²SCAN+rVV10's by 34% (144 cases, mostly below, and 50% at worst).", "In an early sample, Quantum ESPRESSO differs from VASP by 7% (47 cases, mostly below, and at worst −9.9 against +1.9 mV) in the step, and 11% (56 cases, mostly below, and 18% at worst) in the bridge's energy. Each such percentage is the sum of the differences' sizes over the sum of the values'. A later case can differ by more than the sample's worst.", "A Janus layer's own step differs between the codes through Quantum ESPRESSO's potentials, which were made for PBE. In one MoSSe layer its step is 11% under VASP's with PseudoDojo's and 5% over with SG15's, while harder potentials move VASP's by under 2%.", "Band edges and gaps weren't checked against measurements. These methods' gaps, HSE06's included, are usually under a free layer's quasiparticle gap."], "layers_from_the_bottom": [{"layer": "H-WSTe (S–W–Te from the bottom)", "structure": "trigonal prismatic (H)", "r²SCAN+rVV10": {"own_lattice_constant_A": 3.35, "strain_percent": 0.0, "size_of_its_own_step_V": 1.459}}, {"layer": "H-WSTe (Te–W–S from the bottom)", "structure": "trigonal prismatic (H)", "r²SCAN+rVV10": {"own_lattice_constant_A": 3.35, "strain_percent": 0.0, "size_of_its_own_step_V": 1.459}}], "symmetry": "The pair has a centre of inversion at every shift, so no stacking has a dipole, and it isn't a sliding ferroelectric.", "lattice_constant_A": {"r²SCAN+rVV10": 3.35, "rev-vdW-DF2": 3.346, "optB86b-vdW": 3.343, "LDA": 3.3}, "binding_energy_in_the_lower_hollow_meV_per_A2": {"r²SCAN+rVV10": 23.41, "LDA": 15.42}, "stackings": {"first hollow": {"sites": "AbA BaB", "spacing_A": {"r²SCAN+rVV10": 3.619, "rev-vdW-DF2": 3.481, "optB86b-vdW": 3.484, "LDA": 3.369}, "upward_force_left_on_the_upper_layer_eV_per_A_per_cell": {"HSE06-D3(BJ)": -0.224}, "shear_mode_of_rigid_layers_per_cm": {"r²SCAN+rVV10": 16.6, "optB86b-vdW": 18.6, "LDA": 21.3}, "breathing_mode_of_rigid_layers_per_cm": {"r²SCAN+rVV10": 24.6, "rev-vdW-DF2": 26.2, "optB86b-vdW": 26.0, "LDA": 27.2}, "gap_eV": {"r²SCAN+rVV10": 1.156, "rev-vdW-DF2": 1.04, "rev-vdW-DF2 with spin–orbit coupling": 0.971, "optB86b-vdW": 1.049, "LDA": 1.051, "HSE06": 1.493}, "valence_and_conduction_edges_against_the_vacuum_above_eV": {"r²SCAN+rVV10": [-5.863, -4.707], "rev-vdW-DF2": [-5.919, -4.88], "rev-vdW-DF2 with spin–orbit coupling": [-5.869, -4.897], "optB86b-vdW": [-5.877, -4.828], "LDA": [-5.938, -4.887], "HSE06": [-6.072, -4.578]}, "their_places": {"r²SCAN+rVV10": ["Γ, with 50% and 50% on the layers from the bottom", "0.59 of the way from Γ to K, with 50% and 50% on the layers from the bottom"], "rev-vdW-DF2 with spin–orbit coupling": ["Γ, with 50% and 50% on the layers from the bottom", "0.59 of the way from Γ to K, with 50% and 50% on the layers from the bottom"], "HSE06": ["Γ, with 50% and 50% on the layers from the bottom", "0.59 of the way from Γ to K, with 50% and 50% on the layers from the bottom"]}}, "second hollow": {"sites": "AbA CbC", "energy_over_the_first_hollow_meV_per_cell": {"r²SCAN+rVV10": 43.45, "LDA": 67.17, "HSE06-D3(BJ)": 94.33}, "spacing_A": {"r²SCAN+rVV10": 3.904, "rev-vdW-DF2": 3.812, "optB86b-vdW": 3.815, "LDA": 3.816}, "upward_force_left_on_the_upper_layer_eV_per_A_per_cell": {"HSE06-D3(BJ)": -0.177}, "shear_mode_of_rigid_layers_per_cm": {"r²SCAN+rVV10": 5.2, "optB86b-vdW": 4.8, "LDA": 1.5}, "breathing_mode_of_rigid_layers_per_cm": {"r²SCAN+rVV10": 21.9, "rev-vdW-DF2": 22.5, "optB86b-vdW": 22.4, "LDA": 19.9}, "gap_eV": {"r²SCAN+rVV10": 1.237, "rev-vdW-DF2": 1.121, "rev-vdW-DF2 with spin–orbit coupling": 1.051, "optB86b-vdW": 1.132, "LDA": 1.148, "HSE06": 1.595}, "valence_and_conduction_edges_against_the_vacuum_above_eV": {"r²SCAN+rVV10": [-5.879, -4.642], "rev-vdW-DF2": [-5.939, -4.818], "rev-vdW-DF2 with spin–orbit coupling": [-5.892, -4.841], "optB86b-vdW": [-5.897, -4.765], "LDA": [-5.967, -4.819], "HSE06": [-6.091, -4.496]}, "their_places": {"r²SCAN+rVV10": ["Γ, with 50% and 50% on the layers from the bottom", "0.59 of the way from Γ to K, with 50% and 50% on the layers from the bottom"], "rev-vdW-DF2 with spin–orbit coupling": ["Γ, with 50% and 50% on the layers from the bottom", "0.59 of the way from Γ to K, with 50% and 50% on the layers from the bottom"], "HSE06": ["Γ, with 50% and 50% on the layers from the bottom", "0.59 of the way from Γ to K, with 50% and 50% on the layers from the bottom"]}}, "bridge": {"sites": "midway between the hollows", "energy_over_the_first_hollow_meV_per_cell": {"r²SCAN+rVV10": 34.69, "LDA": 52.26, "HSE06-D3(BJ)": 76.67}, "spacing_A": {"r²SCAN+rVV10": 3.848, "LDA": 3.695}, "upward_force_left_on_the_upper_layer_eV_per_A_per_cell": {"HSE06-D3(BJ)": -0.184}}, "eclipsed": {"sites": "AbA AcA", "energy_over_the_first_hollow_meV_per_cell": {"r²SCAN+rVV10": 78.15, "LDA": 89.0, "HSE06-D3(BJ)": 175.86}, "spacing_A": {"r²SCAN+rVV10": 4.238, "rev-vdW-DF2": 4.132, "optB86b-vdW": 4.136, "LDA": 4.151}, "upward_force_left_on_the_upper_layer_eV_per_A_per_cell": {"HSE06-D3(BJ)": -0.153}}}, "sliding_between_the_hollows": {"methods_agree_on_the_lower_hollow": "yes", "barrier_from_the_lower_hollow_meV_per_cell": {"r²SCAN+rVV10": 43.74, "LDA": 67.25}, "barrier_from_the_lower_hollow_meV_per_A2": {"r²SCAN+rVV10": 4.501, "LDA": 7.132}, "barrier_from_the_higher_hollow_meV_per_cell": {"r²SCAN+rVV10": 0.29, "LDA": 0.08}, "largest_shear_stress_out_of_the_lower_hollow_MPa": {"r²SCAN+rVV10": 785.0, "LDA": 1262.0}}, "r²SCAN+rVV10_along_the_long_diagonal": {"shift_from_the_eclipsed_stacking_A": [0.0, 0.967, 1.934, 2.418, 2.901, 3.385, 3.868, 4.835], "energy_meV_per_cell": [78.15, 51.62, 0.0, 14.78, 34.69, 43.12, 43.45, 59.93], "spacing_A": [4.238, 3.992, 3.619, 3.71, 3.848, 3.908, 3.904, 4.059]}, "r²SCAN+rVV10_structure_in_the_first_hollow": {"cell_A": [[2.9011, -1.675, 0.0], [2.9011, 1.675, 0.0], [0.0, 0.0, 24.0]], "fractional_positions": {"S": "0.0000 0.0000 0.2840; 0.3333 0.3333 0.7160", "W": "0.3333 0.3333 0.3455; 0.0000 0.0000 0.6545", "Te": "0.0000 0.0000 0.4246; 0.3333 0.3333 0.5754"}}, "run_times": ["r²SCAN+rVV10 relaxation in VASP, 6 runs (3 to 6 atoms): 52 to 376 s each on 8 vCPUs (AMD EPYC, Intel Xeon).", "r²SCAN+rVV10 relaxation in VASP, 6 runs (6 atoms): 281 to 541 s each on 16 vCPUs (AMD EPYC, Intel Xeon).", "r²SCAN+rVV10 single point and bands in VASP, 2 runs (6 atoms): 102 to 115 s each on 16 vCPUs (AMD EPYC).", "r²SCAN+rVV10 single points in VASP, 2 runs (6 atoms): 450 to 459 s each on 8 vCPUs (AMD EPYC).", "rev-vdW-DF2 relaxation in VASP, 10 runs (3 to 6 atoms): 44 to 272 s each on 8 vCPUs (AMD EPYC).", "rev-vdW-DF2 single point and bands in VASP, 2 runs (6 atoms): 114 to 120 s each on 8 vCPUs (AMD EPYC, Intel Xeon).", "rev-vdW-DF2 single point and bands with spin–orbit coupling in VASP, 2 runs (6 atoms): 227 to 231 s each on 16 vCPUs (AMD EPYC).", "rev-vdW-DF2 single points in VASP, 2 runs (6 atoms): 233 to 250 s each on 8 vCPUs (AMD EPYC, Intel Xeon).", "optB86b-vdW relaxation in VASP, 10 runs (3 to 6 atoms): 38 to 323 s each on 8 vCPUs (AMD EPYC).", "optB86b-vdW single point and bands in VASP, 2 runs (6 atoms): 76 to 117 s each on 8 vCPUs (AMD EPYC, Intel Xeon).", "optB86b-vdW single points in VASP, 2 runs (6 atoms): 206 to 227 s each on 8 vCPUs (AMD EPYC).", "LDA relaxation in VASP, 10 runs (3 to 6 atoms): 21 to 309 s each on 8 vCPUs (AMD EPYC).", "LDA single point and bands in VASP, 2 runs (6 atoms): 74 to 92 s each on 8 vCPUs (AMD EPYC).", "LDA single points in VASP, 2 runs (6 atoms): 137 to 146 s each on 8 vCPUs (AMD EPYC, Intel Xeon).", "HSE06-D3(BJ) single point in VASP, 4 runs (6 atoms): 617 to 1,190 s each on 32 vCPUs (AMD EPYC, Intel Xeon).", "r²SCAN+rVV10 single points with spin in VASP, 2 runs (6 atoms): 371 to 745 s each on 8 vCPUs (AMD EPYC, Intel Xeon).", "r²SCAN+rVV10 single points of the layers, together and alone, in VASP, 2 runs (6 atoms): 175 to 210 s each on 8 vCPUs (AMD EPYC, Intel Xeon)."]}